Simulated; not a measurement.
{"formula": "V7O13", "space_group": "P-1", "property": "relaxed structure and formation energy", "method": {"name": "r²SCAN+U (U = 1 eV on V)", "program": "dft", "known_error": "On oxides and halides with a U in our tests, it missed measured formation enthalpies by 0.03 eV per atom and volumes by 1% on average. Its competing phases and elements may have used any of our builds. Put on one zero, their energies agreed within 0.13 meV per atom in nine of ten, but about one magnetic run in fifty ended in another state."}, "notes": ["A learned potential took the relaxation's first steps, and DFT finished it. No distortion of lower symmetry was looked for, except any that an order of spins or orbitals brings, so the crystal may be unstable against one.", "The hull is built from a list of measured and predicted phases of these elements, in the same method. Most of those were relaxed by a learned potential and then loosely by DFT, which in a few left the potential's cell as it was.", "The energies of the metals with a U, and of O₂, F₂ and Cl₂, each have a shift that is fitted to measured formation enthalpies.", "The states at the Fermi level are averaged over about 0.1 eV.", "A label such as V1 counts that element's sites, in the structure's order.", "The formation energy is relative to V's fitted energy and O₂'s fitted energy.", "Our list of phases has no other structure of this formula, so none was compared.", "r²SCAN+U can choose the wrong magnetic order, or give one to a crystal that really has none."], "caution": "Some of these results are doubtful; see the notes after them.", "structure": {"cell": {"a": 5.463, "b": 6.952, "c": 11.217, "alpha": 83.02, "beta": 90.13, "gamma": 72.36}, "sites": [["V", "1a", 0, 0, 0], ["V", "1c", 0, 0.5, 0], ["V", "2i", 0.207, 0.2818, 0.5602], ["V", "2i", 0.2165, 0.7816, 0.5532], ["V", "2i", 0.2013, 0.9949, 0.2946], ["V", "2i", 0.1967, 0.4869, 0.2854], ["V", "2i", 0.4102, 0.2532, 0.8591], ["V", "2i", 0.3901, 0.7603, 0.8522], ["O", "2i", 0.032, 0.4238, 0.8309], ["O", "2i", 0.0531, 0.5674, 0.5925], ["O", "2i", 0.1134, 0.7319, 0.9478], ["O", "2i", 0.1258, 0.7365, 0.3779], ["O", "2i", 0.1599, 0.8551, 0.7085], ["O", "2i", 0.1943, 0.0546, 0.4749], ["O", "2i", 0.2383, 0.9084, 0.137], ["O", "2i", 0.2859, 0.0313, 0.8968], ["O", "2i", 0.3257, 0.2152, 0.2508], ["O", "2i", 0.3642, 0.3299, 0.0141], ["O", "2i", 0.4213, 0.1881, 0.6794], ["O", "2i", 0.4575, 0.3376, 0.4449], ["O", "2i", 0.5075, 0.4871, 0.796]], "relaxed_in": "r²SCAN+U (U = 1 eV on V)", "before_relaxation": {"source": "a calculated one from the Materials Project", "space_group": "P-1", "cell": {"a": 5.444, "b": 7.008, "c": 11.142, "alpha": 84.08, "beta": 89.02, "gamma": 70.84}, "sites": [["V", "1a", 0, 0, 0], ["V", "1c", 0, 0.5, 0], ["V", "2i", 0.2033, 0.2864, 0.5573], ["V", "2i", 0.2053, 0.7863, 0.554], ["V", "2i", 0.2133, 0.9835, 0.2931], ["V", "2i", 0.2225, 0.4752, 0.2895], ["V", "2i", 0.3874, 0.2641, 0.8572], ["V", "2i", 0.3901, 0.7642, 0.8516], ["O", "2i", 0.0268, 0.427, 0.8309], ["O", "2i", 0.0507, 0.571, 0.5929], ["O", "2i", 0.1076, 0.7312, 0.9504], ["O", "2i", 0.13, 0.7341, 0.3763], ["O", "2i", 0.1506, 0.8639, 0.7093], ["O", "2i", 0.1977, 0.0506, 0.4729], ["O", "2i", 0.247, 0.9023, 0.1383], ["O", "2i", 0.2784, 0.0327, 0.8995], ["O", "2i", 0.3226, 0.2047, 0.2491], ["O", "2i", 0.3682, 0.3301, 0.0144], ["O", "2i", 0.4192, 0.1908, 0.6804], ["O", "2i", 0.4558, 0.336, 0.443], ["O", "2i", 0.4958, 0.4923, 0.7965]]}}, "values": {"formation_energy_eV_per_atom": -2.485, "energy_above_hull_meV_per_atom": 4, "band_gap_eV": 0.0, "states_at_fermi_level_per_eV_per_atom": 0.08, "unenhanced_sommerfeld_coefficient_mJ_per_K2_per_mol_of_atoms": 0.2, "density_g_per_cm3": 4.66, "volume_Å3_per_atom": 10.07, "magnetic_order": "ferromagnetic", "kind_of_order_is_decided_in_this_method": true, "net_moment_μB_per_formula_unit": 9.0, "dimensions_of_bonding": 3, "is_polar": false, "nearest_neighbours_Å": {"V–O": 1.7}, "neighbours": {"V1, V2, V6 and V7": "6 O at 1.72 to 2.22 Å [VO₆ octahedron, uneven bonds, angles 78 to 104°]", "V3": "6 O (1 at 1.70 and 5 at 1.96 to 2.17 Å) [VO₆ octahedron, uneven bonds, angles 74 to 108°]", "V4 and V8": "6 O at 1.72 to 2.19 Å [VO₆ octahedron, uneven bonds, angles 74 to 107°]", "V5": "6 O at 1.87 to 2.11 Å [VO₆ octahedron, uneven bonds, angles 80 to 102°]", "O1": "3 V (1 at 1.72, 1 at 2.02 and 1 at 2.05 Å)", "O2, O4 and O6": "4 V at 1.96 to 2.19 Å", "O3, O5, O7, O8, O9, O10 and O13": "3 V at 1.87 to 1.99 Å", "O11": "3 V (1 at 1.70, 1 at 2.07 and 1 at 2.12 Å)", "O12": "3 V (1 at 1.72, 1 at 1.98 and 1 at 2.22 Å, the nearest two 128° apart)"}, "shortest_distances_of_other_pairs_Å": {"V–V": 2.81}, "lowest_mixture_of_other_formulas": [{"formula": "V5O9", "space_group": "P1", "share_of_atoms": 0.7, "formation_energy_eV_per_atom": -2.499, "structure_is_from": "the Materials Project"}, {"formula": "VO2", "space_group": "P2_1/c", "share_of_atoms": 0.3, "formation_energy_eV_per_atom": -2.465, "structure_is_from": "our own calculations"}], "energy_above_that_mixture_meV_per_atom": 4}, "measured": ["Measured: formation enthalpy -4811.5 kJ/mol (298 K).", "Measured: volume 9.93 Å³/atom (diffraction)."], "notes_on_the_results": {"notes": ["Through its 6 O, each V shares a face with 0 to 1 V, edges with 2 to 3 V, and corners with 7 to 8 V (V–O–V 118 to 139°).", "The relaxed crystal is itself among the listed phases, one from the Materials Project, and the Materials Project or the COD lists a sample in its space group.", "Occupations of the d shells' natural orbitals, out of 1 for each spin, with U = 1 eV on V: V1, majority 0.96, 0.52, 0.35, 0.29, 0.21 and minority 0.27, 0.25, 0.13, 0.11, 0.08; V2, majority 0.95, 0.79, 0.33, 0.23, 0.19 and minority 0.25, 0.21, 0.12, 0.09, 0.06; V3, majority 0.95, 0.35, 0.33, 0.31, 0.27 and minority 0.29, 0.25, 0.20, 0.16, 0.09; V4, majority 0.94, 0.37, 0.32, 0.30, 0.24 and minority 0.29, 0.26, 0.19, 0.17, 0.11. Other sites are left out.", "The electrons with a U may settle in several states, and this is the lowest that a search found in this cell.", "The crystal comes out as a metal with its U, which suits insulators: a U favours moments, and an order of charges or orbitals that would open a gap can be missed."]}, "run_times": {"relaxation_and_ground_state": ["The learned potential PET-OMat, first guess at the structure, which DFT may not use (40 atoms): 13 s on 4 vCPUs (AMD EPYC).", "r²SCAN+U single point, 4 runs (40 atoms, spin-polarised): from 32 s (18 k-points, light settings) to 1.8 min (24 k-points) on 4 vCPUs, summing to 4.8 min.", "r²SCAN+U single point, 58 runs: from 21 s (40 atoms, 80 k-points, light settings) to 8.5 min (80 atoms, 120 k-points, spin-polarised) on 16 vCPUs (AMD EPYC), summing to 1.8 h.", "r²SCAN+U single point (40 atoms, 240 k-points, spin-polarised): 9 s on one H100 GPU.", "r²SCAN+U search for the lowest filling of the orbitals, 2 runs (40 atoms, spin-polarised, light settings): 86 s (8 k-points) and 11 min (6 k-points) on 4 vCPUs (Intel Xeon).", "r²SCAN+U relaxation, 2 runs (spin-polarised): 15 s (80 atoms, 30 k-points, 9 steps) and 20 s (40 atoms, 105 k-points, 16 steps) on one H100 GPU.", "r²SCAN+U relaxation, 9 runs (spin-polarised): from 4.8 min (80 atoms, 60 k-points, 7 steps) to 14 min (80 atoms, 60 k-points, 10 steps) on 16 vCPUs (AMD EPYC), summing to 74 min.", "r²SCAN+U single point with band energies, 3 runs (40 atoms, 240 k-points, spin-polarised): from 7 s (bands at 15 k-points) to 8 s (bands at 160 k-points) on one H100 GPU, summing to 22 s.", "r²SCAN+U single point with band energies (40 atoms, 240 k-points, bands at 159 k-points, spin-polarised): 3.3 min on 16 vCPUs (Intel Xeon).", "Together these used 51 vCPU-hours and 65 s of an H100."]}}